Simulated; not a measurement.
{"formula": "Ba4La3F17", "space_group": "P1", "property": "point defect", "of": {"defect": "Fe on La's site", "site": ["La", "1a", 0.3387, 0.2129, 0.9074]}, "method": {"name": "r²SCAN supercell at one k-point, searched from several starting structures in PBEsol, corrected for its size, and set against HSE06's band edges", "program": "VASP 6.6.1, with our DFT code for the band edges and the permittivity, and pydefect 0.10.1 for the correction", "known_error": "Twenty-nine levels of Ti to Cu, nearly all in tetrahedral semiconductors, were 0.2 eV from measured ones on average, but both in gaps of over 3.5 eV were 0.8 too high; formation energies were 0.5 eV off for Schottky and Frenkel pairs, nearly all in halides, and a like calculation of neutral oxygen vacancies was 0.8 eV off."}, "notes": ["Only the nearest neighbours are listed, so longer bonds may be left out.", "The remaining notes are on the crystal's structure and ground state.", "The gap of a halide in r²SCAN is typically 25 to 35% too narrow, by our tests."], "caution": "Some of these results are doubtful; see the notes after them.", "structure": {"cell": {"a": 9.575, "b": 9.58, "c": 9.618, "alpha": 73.19, "beta": 72.69, "gamma": 72.92}, "sites": [["Ba", "1a", 0, 0, 0], ["Ba", "1a", 0.0385, 0.6337, 0.7905], ["Ba", "1a", 0.4296, 0.8388, 0.6953], ["Ba", "1a", 0.4717, 0.473, 0.4725], ["Ba", "1a", 0.6248, 0.7884, 0.0478], ["Ba", "1a", 0.6755, 0.4254, 0.8497], ["Ba", "1a", 0.7802, 0.0441, 0.6344], ["Ba", "1a", 0.8422, 0.6804, 0.425], ["La", "1a", 0.1157, 0.2763, 0.5822], ["La", "1a", 0.1969, 0.8938, 0.3498], ["La", "1a", 0.2624, 0.5638, 0.1227], ["La", "1a", 0.3387, 0.2129, 0.9074], ["La", "1a", 0.5791, 0.1249, 0.2713], ["La", "1a", 0.9097, 0.3534, 0.1942], ["F", "1a", 0.0092, 0.5758, 0.116], ["F", "1a", 0.0648, 0.2899, 0.9604], ["F", "1a", 0.0849, 0.7787, 0.2252], ["F", "1a", 0.1178, 0.0472, 0.5296], ["F", "1a", 0.1815, 0.4914, 0.3946], ["F", "1a", 0.1888, 0.762, 0.9057], ["F", "1a", 0.2053, 0.3045, 0.1642], ["F", "1a", 0.2261, 0.0891, 0.7778], ["F", "1a", 0.2441, 0.3903, 0.6911], ["F", "1a", 0.2735, 0.992, 0.0828], ["F", "1a", 0.2805, 0.7198, 0.5664], ["F", "1a", 0.3502, 0.4618, 0.9009], ["F", "1a", 0.3792, 0.6889, 0.2481], ["F", "1a", 0.3842, 0.199, 0.4781], ["F", "1a", 0.4348, 0.9413, 0.3254], ["F", "1a", 0.4749, 0.6575, 0.9536], ["F", "1a", 0.4844, 0.3915, 0.19], ["F", "1a", 0.518, -0.0018, 0.8255], ["F", "1a", 0.541, 0.149, 0.03], ["F", "1a", 0.5613, 0.2816, 0.7122], ["F", "1a", 0.5984, 0.5975, 0.5995], ["F", "1a", 0.6526, 0.9442, 0.4826], ["F", "1a", 0.6977, 0.2483, 0.3842], ["F", "1a", 0.7101, 0.566, 0.2821], ["F", "1a", 0.7242, 0.748, 0.7438], ["F", "1a", 0.7579, 0.9072, 0.1907], ["F", "1a", 0.7814, 0.2275, 0.0888], ["F", "1a", 0.8076, 0.5287, 0.9924], ["F", "1a", 0.8703, 0.8792, 0.8751], ["F", "1a", 0.8996, 0.1917, 0.7596], ["F", "1a", 0.9351, 0.4864, 0.6631], ["F", "1a", 0.9318, 0.3595, 0.4335], ["F", "1a", 0.9867, 0.0822, 0.2741], ["F", "1a", 0.9857, 0.8138, 0.5294]], "relaxed_in": "r²SCAN", "starting_structure": "a guess, made by putting other elements into another crystal's structure, and relaxing or resizing it with learned potentials"}, "values": {"stable_charges": null, "transition_levels": null, "formation_energy_with_fermi_level_at_valence_band_top_eV": null, "formation_energy_with_fermi_level_in_mid_gap_eV": null}, "ground_state": {"method": "r²SCAN", "program": "our DFT code", "energy_above_hull_meV_per_atom": 0, "magnetic_order": "none"}, "notes_on_the_results": {"notes": ["Charges from +3 to −3 were calculated, in a supercell of 48 atoms whose images lie 9.6 Å apart. There, at one mean-value k-point, away from Γ, VASP relaxed 47 defect structures with PBEsol, and then, with r²SCAN, the best at each charge that the defect held. A relaxation stops, often at its first step in the second functional, once it is predicted to gain under 4 meV more in the first or 8 meV in the second, and that gain is counted. One that runs out of steps may have up to 50 meV left. The size correction (after Kumagai and Oba) uses a static permittivity of 13.8 to 17.8 by axis. Of three sites it is on the one that is lowest at a charge of −1, by 0.07 and 0.12 eV in PBEsol. Its other charges were started only there, and on another site its levels may differ. Of the six sites that La has, only three were calculated.", "The band edges are HSE06's, by our DFT code, 8.3 eV apart. Aligned by the mean electrostatic potential, HSE06's valence-band top lies 1.00 eV below r²SCAN's, and its conduction-band bottom 0.62 eV above r²SCAN's, whose gap is 6.66 eV with the supercell's settings. Unless it is said below, a deep level stays put while those edges move, so its depth changes by that edge's shift.", "The defect's levels aren't settled, since at a charge of +2, +1 and −3 a run didn't finish or didn't settle, and at a charge of +3 the whole cell rearranged. Started from the same rearrangement, the perfect supercell gains nothing that matters in PBEsol, so the rearrangement is the defect's own, and reaches too far for this cell.", "The study goes on without counting those runs of the defect, so none of the numbers below is settled. That leaves no calculated state at a charge of +3, though one there may be stable. It may lie far lower, so any formation energy below may be far too high, and any charge beyond those that were calculated is a guess. As the Fermi level rises through the gap, the defect's charge goes from +2 to +1, then 0, then −1, then −2, then −3. (+2/+1) lies 0.50 eV above the valence-band top and 7.77 eV below the conduction-band bottom. (+1/0) lies 0.87 eV above the valence-band top and 7.41 eV below the conduction-band bottom. (0/−1) lies 4.14 eV above the valence-band top and 4.13 eV below the conduction-band bottom. (−1/−2) lies 7.07 eV above the valence-band top and 1.21 eV below the conduction-band bottom. (−2/−3) lies 7.20 eV above the valence-band top and 1.08 eV below the conduction-band bottom.", "At a charge of −1, with four unpaired electrons and 95% of the atoms' spin on one Fe, it has 5 F at 1.99 to 2.24 Å, where La had 9 F at 2.40 to 2.69 Å (of which 4 F are now 2.79 to 3.74 Å away), and lies 0.4 Å off the site, and one F atom has moved 1.0 Å away from the defect's site. At a charge of −2, with three unpaired electrons and 98% of the atoms' spin on one Fe, it has 4 F at 2.03 to 2.54 Å, where La had 9 F at 2.40 to 2.69 Å (of which 5 F are now 2.71 to 3.64 Å away), and lies 0.6 Å off the site, and one F atom has moved 0.9 Å away from the defect's site. At a charge of 0, with five unpaired electrons and 88% of the atoms' spin on one Fe, it has 6 F at 1.91 to 2.01 Å, where La had 9 F at 2.40 to 2.69 Å (of which 3 F are now 3.00 to 3.95 Å away), and lies 0.4 Å off the site, and 2 F atoms have moved 0.8 to 1.0 Å off their sites. At a charge of +1, with four unpaired electrons and 87% of the atoms' spin on one Fe, it has 6 F at 1.72 to 1.94 Å, where La had 9 F at 2.40 to 2.69 Å (of which 3 F are now 3.30 to 4.03 Å away), and lies 0.6 Å off the site, and 2 F atoms have moved 1.0 to 1.3 Å off their sites. At a charge of −3, with two unpaired electrons and 88% of the atoms' spin on one Fe, it has 3 F at 1.99 to 2.11 Å, where La had 9 F at 2.40 to 2.69 Å (of which 6 F are now 2.77 to 4.41 Å away), and lies 1.8 Å off the site.", "Formation energy, not settled: 1.33 eV with the Fermi level in mid-gap (−0.04 eV at the valence-band top and −5.09 eV at the conduction-band bottom), under the conditions of growth that favour the defect most, with chemical potentials, counted from the elements at 0 K, of −0.67 eV for Fe and −7.97 eV for La, in equilibrium with solid BaF₂ from the Materials Project and solid BaFeF₅ from the Materials Project. Where the energy is below zero, the defect would form until it had moved the Fermi level.", "At a charge of −1 the defect can capture a hole from the valence-band top, which frees 4.14 eV. Its luminescence isn't settled, since its levels aren't, so these numbers are only for information. The atoms then move, by 6.2 amu^½ Å in mass-weighted distance, and give 1.94 eV to phonons, so the emission peaks at 2.21 eV. Of that relaxation, 0.70 eV is the correction for the cell's size, mostly for the ions' polarisation beyond it. The motion and its forces are only those within the cell. By the forces that set off that motion, the phonons' mean energy is 40 meV, and so the Huang–Rhys factor is 49. That makes the band 0.65 eV wide at half its height in the cold, and 0.81 eV at 300 K. The two states' parabolas cross 0.63 eV up, which is the classical barrier to capture without light. Any error in HSE06's gap passes into these energies.", "At a charge of +3, +2, +1 and −3 at least one starting structure didn't settle, or rearranged the whole cell, and is left out. Where Fe has a partly filled d or f shell, its levels are less sure, since r²SCAN misplaces such a shell. Much of the conduction-band bottom lies on La, whose 4f levels r²SCAN misplaces, so the defect's levels are less sure than usual.", "These further numbers aren't settled. A state at a charge of +3 isn't counted, since the whole cell rearranged. If it is counted, then by r²SCAN's own states, at +3, +2, +1, 0, −1, −2 and −3, the uncounted state at a charge of +3 misses being stable by 2.23 eV."]}, "run_times": {"this_property": ["Our DFT code, r²SCAN single point (48 atoms, 12 k-points): 8 s on 16 vCPUs (AMD EPYC).", "Our DFT code, HSE06 single point with band energies (48 atoms, 8 k-points, bands at 1 k-point): 7.0 min on 32 vCPUs (Intel Xeon).", "Our DFT code, r²SCAN single point with band energies (48 atoms, 3×3×3 k-mesh, bands at 4 k-points): 21 s on 16 vCPUs (Intel Xeon).", "Our DFT code, r²SCAN DFPT Γ-point phonons, permittivity and Born charges with their ground state (48 atoms, 12 k-points, further k-points of its own for the field's response): 6.0 min on 16 vCPUs (Intel Xeon).", "pydefect, finite-size charge corrections, 43 runs: 2 to 3 s each on 4 vCPUs, summing to 95 s.", "Its runs, timed or not, include those on the perfect crystal, and any on an element, but not those behind its hull of competing phases."]}}